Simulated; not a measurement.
{"formula": "HfSnS2", "space_group": "R-3m", "property": "electric field gradients and quadrupole couplings", "method": {"name": "r²SCAN", "program": "dft", "known_error": "In our tests on 74 crystals, 83 quadrupole couplings of various elements lay typically 10% from the measured ones, and within 25% four times in five, though small ones can be far off."}, "notes": ["The gradients are for atoms at rest. Vzz is the tensor's principal value of largest size. A coupling is the size of eQVzz/h, for the isotope's tabulated quadrupole moment Q (Stone, IAEA, INDC(NDS)-0833, 2021).", "Spin–orbit coupling is left out, which can move the gradients at and beside Hf and Sn. In our tests it moved some heavy elements' by next to nothing, and Bi's in Bi₂Se₃ by over half."], "caution": "Some of these results are doubtful; see the notes after them.", "structure": {"cell": {"a": 3.535, "c": 26.303}, "sites": [["Hf", "3a", 0, 0, 0], ["Sn", "3b", 0, 0, 0.5], ["S", "6c", 0, 0, 0.3909]], "relaxed_in": "r²SCAN", "starting_structure": "a calculated one from the Alexandria database"}, "values": {"sites": {"Hf": {"Vzz_1e21_V_per_m2": -8.46, "asymmetry": 0.0, "isotope": "177Hf", "quadrupole_coupling_size_MHz": 689, "highest_NQR_line_MHz": 148}, "Sn": {"Vzz_1e21_V_per_m2": 19.3, "asymmetry": 0.0}, "S": {"Vzz_1e21_V_per_m2": 4.05, "asymmetry": 0.0, "Vzz_axis": "along c", "isotope": "33S", "quadrupole_coupling_size_MHz": 6.79, "highest_NQR_line_MHz": 3.4}}}, "ground_state": {"method": "r²SCAN", "program": "dft", "energy_above_hull_meV_per_atom": 144, "magnetic_order": "none"}, "notes_on_the_results": {"notes": ["By Löwdin's projections, S's p orbital along the axis of Vzz holds 1.49 electrons, and the two across it 1.57 each on average. These counts move charge from anions to cations, so they compare only between sites with like neighbours, and to about 0.03 electron. In our tests an imbalance of under 0.2 electron followed the gradient poorly.", "At Hf and Sn, a coarser mesh of k-points may change the gradient by up to a quarter, or by 0.04 × 10²¹ V/m² where it is small."]}, "run_times": {"this_property": ["r²SCAN single point with electric field gradients, 2 runs (4 atoms): 17 s (12,250 k-points) and 18 s (5,488 k-points) on 16 vCPUs.", "r²SCAN single point (4 atoms, 2,700 k-points): 48 s on 4 vCPUs (Intel Xeon).", "Together these used 13 vCPU-minutes."]}}